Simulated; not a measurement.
{"formula": "La2Rh4GaSn3", "space_group": "P-4m2", "property": "Bader charges", "method": {"name": "r²SCAN, with Bader's analysis of the density", "program": "our DFT code", "known_error": "In our tests on over 100 crystals, our DFT code's and VASP's mean charges of an element differed by 0.01 e in the median, and by about 0.3 e at most, in perchlorates, where our DFT code's match a calculation with all the electrons."}, "notes": ["Sites are numbered by element in the order of the structure's list, and are given only where an element's atoms differ by 0.05 e or more.", "A Bader charge is not an oxidation state: in a salt it's usually smaller, and in an alloy it also counts how the atoms share the space.", "Our own script averages the atoms' charges, and gives any maximum of the density on a bond between two like atoms of a non-metal or metalloid to those atoms.", "Electrons between the atoms, as in an electride, count as an atom's unless the density has a maximum there.", "The values leave out spin–orbit coupling."], "structure": {"cell": {"a": 4.467, "c": 10.603}, "sites": [["La", "2g", 0, 0.5, 0.2538], ["Rh", "1a", 0, 0, 0], ["Rh", "1b", 0.5, 0.5, 0], ["Rh", "2g", 0, 0.5, 0.6248], ["Ga", "1c", 0.5, 0.5, 0.5], ["Sn", "1d", 0, 0, 0.5], ["Sn", "2g", 0, 0.5, 0.8695]], "relaxed_in": "r²SCAN", "starting_structure": "a calculated one from the Alexandria database"}, "values": {"mean_charges_e": {"La": 1.61, "Rh": -1.0, "Ga": 0.18, "Sn": 0.2}, "charges_of_unlike_sites_e": {"Rh1": -0.81, "Rh2": -0.81, "Rh3": -1.19}, "mean_basin_volumes_Å3": {"La": 22.3, "Rh": 22.2, "Ga": 16.4, "Sn": 20.6}}, "ground_state": {"method": "r²SCAN", "program": "our DFT code", "energy_above_hull_meV_per_atom": 26, "magnetic_order": "none"}, "run_times": {"this_property": ["Our DFT code, r²SCAN single point with Bader charges (10 atoms, 432 k-points): 46 s on 4 vCPUs (AMD EPYC)."]}}